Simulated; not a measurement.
{"formula": "HoRh2", "space_group": "Fd-3m", "property": "relaxed structure and formation energy", "method": {"name": "r²SCAN", "program": "our DFT code", "known_error": "On compounds of trivalent lanthanides with 4f in the core in our tests, it missed measured volumes by 1.5% and five formation enthalpies by 0.1 eV per atom on average. Its competing phases and elements may have used one too. Put on one zero, their energies agreed within 0.13 meV per atom in nine of ten, but about one magnetic run in fifty ended in another state."}, "notes": ["A learned potential took the relaxation's first steps, and DFT finished it. No distortion of lower symmetry was looked for, except any that an order of spins or orbitals brings, so the crystal may be unstable against one.", "The hull is built from a list of measured and predicted phases of these elements, in the same method. Most of those were relaxed by a learned potential and then loosely by DFT, which in a few left the potential's cell as it was.", "The states at the Fermi level are averaged over about 0.1 eV.", "The formation energy is relative to hcp Ho (taken without spin, though weak 5d moments would lower it by about 20 meV per atom) and fcc Rh.", "Our list of phases has no other structure of this formula, so none was compared.", "Ho is calculated as trivalent, with its 4f electrons held in the core, so their moment and levels are left out. Its PAW file is pslibrary's, regenerated with an added f projector that was set by agreement with VASP.", "Holding 4f in the core leaves false steps in formation energy from one lanthanide to the next. The energy above the hull mostly cancels these steps. A frozen 4f shell overstates the lanthanides' contraction. In our r²SCAN tests against measured cells, insulators' volumes were typically 2% too large with Pr or Nd and 1 to 2% too small with Dy to Tm, against 0.5% too large with Y, La or Lu."], "values": {"formation_energy_eV_per_atom": -0.823, "energy_above_hull_meV_per_atom": 0, "band_gap_eV": 0.0, "states_at_fermi_level_per_eV_per_atom": 0.48, "unenhanced_sommerfeld_coefficient_mJ_per_K2_per_mol_of_atoms": 1.12, "density_g_per_cm3": 11.86, "volume_Å3_per_atom": 17.3, "magnetic_order_without_4f_moments": "none", "dimensions_of_bonding": 3, "is_polar": false, "nearest_neighbours_Å": {"Rh–Rh": 2.64, "Ho–Rh": 3.09}, "neighbours": {"Ho": "12 Rh at 3.09 Å and 4 Ho at 3.23 Å", "Rh": "6 Rh at 2.64 Å and 6 Ho at 3.09 Å [icosahedron]"}, "lowest_mixture_of_other_formulas": [{"formula": "HoRh3", "space_group": "P6_3/mmc", "share_of_atoms": 0.667, "formation_energy_eV_per_atom": -0.629, "structure_is_by_analogy": true}, {"formula": "HoRh", "space_group": "Pm-3m", "share_of_atoms": 0.333, "formation_energy_eV_per_atom": -0.983, "structure_is_from": "the Materials Project"}], "energy_above_that_mixture_meV_per_atom": -76}, "measured": ["Measured at an unlisted temperature: a = 7.425 Å (Loebich and Raub, Journal of the Less-Common Metals 46, 1, 1976; COD 1522391). The relaxed volume is 1.5% larger.", "Measured: volume 17.06 Å³/atom (diffraction)."], "structure": {"origin_choice": 2, "cell": {"a": 7.461}, "sites": [["Ho", "8a", 0.125, 0.125, 0.125], ["Rh", "16d", 0.5, 0.5, 0.5]], "relaxed_in": "r²SCAN", "before_relaxation": {"source": "a measured one from the Crystallography Open Database", "space_group": "Fd-3m", "origin_choice": 2, "cell": {"a": 7.425}, "sites": [["Ho", "8a", 0.125, 0.125, 0.125], ["Rh", "16d", 0.5, 0.5, 0.5]]}}, "notes_on_the_results": {"notes": ["The relaxed crystal is itself among the listed phases, one from the Materials Project, and the Materials Project or the COD lists a sample in its space group.", "No lower state came from starting with parallel spins."]}, "run_times": {"relaxation_and_ground_state": ["Our DFT code, r²SCAN single point, 5 runs (6 atoms): from 3 s (7×7×7 k-mesh, light settings) to 7 s (5×5×5 k-mesh, spin-polarised) on 4 vCPUs (AMD EPYC), summing to 23 s.", "Our DFT code, r²SCAN relaxation (6 atoms, 7×7×7 k-mesh, 4 steps): 8 s on 4 vCPUs (AMD EPYC).", "Our DFT code, r²SCAN single point with band energies (6 atoms, 432 k-points, bands at 83 k-points): 6 s on 4 vCPUs (AMD EPYC).", "Together these used 2.5 vCPU-minutes."]}}